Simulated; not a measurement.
{"formula": "La3AgC", "space_group": "C2/m", "property": "magnetic moments under pressure", "method": {"name": "r²SCAN, from cells of slightly less and more volume with the shape and atoms relaxed, at 0 K", "program": "dft", "known_error": "In our tests of r²SCAN on three strongly magnetic metals, the net moment's fall with pressure was within 12% of the measured one in two of them, but three times too small in YFe₂, and in 29 crystals whose d ln m/d ln V was 1 or more, another meta-GGA found no magnetic order in half, and typically differed by a factor of two in the rest."}, "caution": "The crystal's structure or ground state is in some doubt; see the notes after the results.", "structure": {"cell": {"a": 14.039, "b": 3.836, "c": 10.685, "beta": 105.96}, "sites": [["La", "4i", 0.1274, 0, 0.1949], ["La", "4i", 0.1659, 0, 0.6054], ["La", "4i", 0.3543, 0, 0.1028], ["Ag", "4i", 0.4638, 0, 0.6151], ["C", "4i", 0.2581, 0, 0.8509]], "relaxed_in": "r²SCAN", "starting_structure": "a calculated one from the Alexandria database"}, "values": {"log_moment_slope_with_log_volume": 2.51, "hydrostatic_bulk_modulus_GPa": 39.6}, "ground_state": {"method": "r²SCAN", "program": "dft", "energy_above_hull_meV_per_atom": 24, "magnetic_order": "ferromagnetic", "kind_of_order_is_decided_in_this_method": false}, "notes_on_the_results": {"notes": ["With 2% less and more volume (steps of 0.02 in ln V), and the shape and atoms relaxed, in the same magnetic order, the pressure changes by +0.82 and −0.77 GPa, which is a bulk modulus of 39.6 GPa. Each 1% of volume changes a by 0.46%, b by 0.31% and c by 0.19%, and the angles too.", "The integral of the spin density's size, which is 0.15 μB per atom, changes by −5.09% when squeezed and by +4.96% when stretched, so d ln m/d ln V is 2.51. The net moment changes by −0.031 and +0.021 μB per formula unit.", "The remaining notes are on the crystal's structure and ground state.", "The magnetic order is undecided, since a rougher run with opposed spins, which are slight within the atomic spheres, ended near or below parallel spins and wasn't followed up. DFT often gives a metal weak moments that the real one lacks, so this one's may not be real."]}, "run_times": {"this_property": ["r²SCAN relaxation in a fixed cell, 7 runs (10 atoms, 400 k-points, spin-polarised): from 2.2 min (3 steps) to 4.5 min (5 steps) on 16 vCPUs, summing to 23 min."]}}